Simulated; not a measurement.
{"formula": "Ca3Al2O6", "space_group": "I4/mmm", "property": "point defect", "of": {"defect": "interstitial H"}, "method": {"name": "HSE06 supercell at one k-point, with the atoms held where r²SCAN left them after a search in PBEsol, and corrected for its size", "program": "VASP 6.6.1, with our DFT code for the band gap and the permittivities, and pydefect 0.10.1 for the correction", "known_error": "Hydrogen's levels were 0.09 eV from measured ones on average in eight semiconductors, though in wide gaps it came out deep where a shallow state is also seen."}, "notes": ["Charges from +1 to −1 were calculated, in a supercell of 99 atoms whose images lie 11.0 Å apart. There, at one mean-value k-point, away from Γ, VASP relaxed ten defect structures with PBEsol, and then, with r²SCAN, the best at each charge that the defect held. A relaxation stops, often at its first step in the second functional, once it is predicted to gain under 4 meV more in the first or 8 meV in the second, and that gain is counted. One that runs out of steps may have up to 50 meV left. The size correction (after Kumagai and Oba) uses a static permittivity of 12.1 to 17.3 by axis.", "Only its likeliest places were calculated, so a lower one may have been missed. Only the nearest neighbours are listed, so longer bonds may be left out.", "The remaining notes are on the crystal's structure and ground state.", "The gap in r²SCAN is typically 20 to 30% too narrow, by our tests."], "caution": "Some of these results are doubtful; see the notes after them.", "structure": {"cell": {"a": 3.655, "c": 18.892}, "sites": [["Ca", "2a", 0, 0, 0], ["Ca", "4e", 0, 0, 0.1829], ["Al", "4e", 0, 0, 0.3975], ["O", "4e", 0, 0, 0.3031], ["O", "8g", 0, 0.5, 0.0832]], "relaxed_in": "r²SCAN", "starting_structure": "a calculated one from the Open Quantum Materials Database"}, "values": {"host_band_gap_eV": 4.21, "stable_charges": [1, -1], "transition_levels": [{"charges": "+1/-1", "above_valence_band_eV": 1.73, "below_conduction_band_eV": 2.48}]}, "ground_state": {"method": "r²SCAN", "program": "our DFT code", "energy_above_hull_meV_per_atom": 42, "magnetic_order": "none"}, "notes_on_the_results": {"notes": ["VASP then ran HSE06 on four of the defect's structures and on the perfect cell, with the atoms held. Those are the states that were stable in r²SCAN or might become so, and the hybrid hasn't tested any other charge. The valence-band top is the perfect cell's highest level, moved by r²SCAN's step from its k-point to the true top, and the gap of 4.2 eV is HSE06's by our DFT code.", "As the Fermi level rises through the gap, the defect's charge goes from +1 to −1. (+1/−1) lies 1.73 eV above the valence-band top and 2.48 eV below the conduction-band bottom. It takes more than one electron at once (negative U), and there the charge 0 lies 1.67 eV higher by a hydrogen-like estimate.", "Counting from the valence-band top, the study from r²SCAN's energies, in the same gap, has (+1/−1) at 1.65 eV.", "At a charge of +1, it has 1 O at 0.97 Å. At a charge of −1, it has 2 Al at 1.81 Å and 4 Ca at 2.53 Å.", "HSE06 often makes so wide a gap too narrow, by a few tenths of an eV or, in the widest, by over 2 eV, so levels may lie further from one edge or both than is given, and one just inside the true gap may be missed."]}, "run_times": {"this_property": ["Our DFT code, r²SCAN single point (11 atoms, 100 k-points): 6 s on 4 vCPUs (Intel Xeon Platinum 8488C).", "Our DFT code, HSE06 single point with band energies (11 atoms, 49 k-points, bands at 1 k-point): 10 s on 16 vCPUs (AMD EPYC).", "Our DFT code, r²SCAN single point with band energies (11 atoms, 144 k-points, bands at 4 k-points): 5 s on 4 vCPUs (Intel Xeon 6975P-C).", "Our DFT code, r²SCAN DFPT Γ-point phonons, permittivity and Born charges with their ground state (11 atoms, 100 k-points, further k-points of its own for the field's response): 15 s on 16 vCPUs (AMD EPYC).", "pydefect, finite-size charge corrections, 19 runs: 2 to 5 s each on 4 vCPUs, summing to 48 s.", "Its runs, timed or not, include those on the perfect crystal, and the semilocal search for the defect's structures."]}}